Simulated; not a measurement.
{"fragment": "N", "formula": "N", "covered_by": "AlCl*, 6 in the cell, or 6.6 a nm²", "face": "CoAl(110)", "about": "Part of a network of reactions for the thermal atomic layer deposition of CoAl on itself. The slab was cut from the crystal at rev-vdW-DF2's lattice (a = 2.839 Å), and is 6.2 Å thick, with its lowest 50% of atoms held and Al and Co outermost. It's the face that NiAl and RhAl have lowest in rev-vdW-DF2, and its surface energy is 5% above that of CoAl's own lowest, (210), at the middle of the film's range of chemical potentials. In rev-vdW-DF2's tests of this slab with Cl, CO and an adatom, a finer k-mesh than the energies' moved an energy of adsorption by up to 0.02 eV (0.8%), a wider cell (where the site was the same) by 0.006 eV (0.3%), and more held layers by 0.04 eV (1.9%), where the percentages are of those energies' mean size. The clean slab has no moment in rev-vdW-DF2, but r²SCAN+rVV10 has a magnetic state that is 41 meV an atom lower, which isn't used.", "method": "Plane-wave PAW DFT in our DFT code. rev-vdW-DF2 made the structures and vibrations, from starts that learned potentials proposed, and r²SCAN+rVV10, optB88-vdW and RPBE are single points on those structures. optB88-vdW is close kin to rev-vdW-DF2, so their agreement shows little. RPBE has no dispersion, so it binds large fragments too weakly, to the slab and to each other. A star marks what is adsorbed. Energies are electronic, with no zero-point energy unless they say so. PET-MAD ran with D3 dispersion. The slab is Al32Co32, with its lowest 32 atoms held, in a cell of 0.91 nm² by 22.5 Å, with a dipole correction. Its k-mesh is 2×2 shifted for structures and 3×3 shifted for energies, which are extrapolated from a Gaussian smearing of 0.2 eV. Each energy had a search for lower electronic states. rev-vdW-DF2's also tested for a magnet, and the other methods have spin only where it found one. In a bond or a structure the slab's atoms are marked (s) and the layer's (l), and z is from the slab's highest atom under the layer alone. Atoms count as bonded within 1.22 times the sum of their covalent radii plus 0.1 Å, and hollows of different stacking aren't told apart. Wavenumbers are with the slab held still, so by the reduced mass the stretch of a bond to one of its atoms is too low, by up to about half where that atom is much the lighter. The layer is held still too, so the stretch of a heavy atom's bond to one of its light atoms can be several times too low. The layer's copies are spectators, and whatever the equation names is added to them. Every structure has that same count, which stay whole on the slab but are arranged anew, and its energy is taken against the layer alone, as its own search arranged it, which needn't be the lowest way. What is added can squeeze the spectators into the rest of a small cell, which can cost more than on a wide face at this coverage. Only a metal atom that is added, bare or in a complex, may bond to spectators, and not if one of its ligands is their like. Any other bond to one counts as another species, and so as another step. Whether such a layer would form, or last at a process's temperature, isn't tested here.", "the_layer_alone_in_rev-vdW-DF2": {"copies_by_their_bonds": {"Al to 2 Al and 2 Co": 6}, "contacts_of_bonding_length_between_copies": {"Al–Cl": 6, "Al–Al": 4}}, "known_errors": ["Against 9 binding energies of H, O and small molecules on Ru, Rh and Ir, derived from measurements, the mean absolute error was 0.33 eV (29% of the mean size) in rev-vdW-DF2, 0.49 (43%) in r²SCAN+rVV10, 0.33 (29%) in optB88-vdW and 0.29 (25%) in RPBE. In rev-vdW-DF2, all of them were too strong. RPBE's error is mostly that of NH₃ and two alkanes, which it binds too weakly or not at all. In rev-vdW-DF2, 7 differences between them of over 0.2 eV (0.61 on average) were 25% off, and 100% had the right sign. So rev-vdW-DF2 missed our pass mark (0.2 eV and 25%, with differences under 50% off and 85% right in sign). Trends between faces are barely tested. No measured case had a halogen, a precursor or a large ligand, or was on Mo or a compound.", "That check is of clean faces. Among spectators only two values were checked, water's binding among O on Ru and CO's barrier to burning among O on Rh (with 0.44 of a layer, against the measured 0.5), and the mean absolute error was 0.18 eV (20% of the mean size) in rev-vdW-DF2, 0.33 (37%) in r²SCAN+rVV10, 0.18 (21%) in optB88-vdW and 0.27 (30%) in RPBE. These are too few for a pass.", "A lower arrangement may exist. A fragment that is no step's reactant has seldom had such a start.", "Of 161 random states and tops on covered faces, a search twice as long from another seed found one lower by over 0.1 eV for 29 (18%), by 1.12 eV at most, and only a higher one for 25. It found one for 1 of the 2 that had none.", "In 14 random cases with no spin in the narrower cells, VASP's r²SCAN+rVV10 gave the saddles' heights over their two ends within 0.008 eV of this program's on average (1.0% of their mean size), and 0.04 eV at worst."], "search": "The learned potential PET-MAD relaxed 72 starts, and then 32 changes to the lowest. Some were set aside, as it bonded to a spectator (28 starts); a spectator broke up (7 starts); a spectator rose out of contact with the slab (4 starts). Another learned potential relaxed the lowest again. DFT relaxed 3 of the proposed structures.", "reaction": "NH3(g) → N* + 1.5 H2(g)", "its_energy_eV": {"covered": {"rev-vdW-DF2": 0.51, "r²SCAN+rVV10": 0.58, "optB88-vdW": 0.47, "RPBE": 1.08, "range": "0.61 eV, 92% of their mean size (0.11 eV without RPBE)", "signs": "agree"}, "clean": {"rev-vdW-DF2": 0.05, "r²SCAN+rVV10": 0.02, "optB88-vdW": 0.01, "RPBE": 0.61}}, "rise_from_the_clean_face_eV": {"rev-vdW-DF2": 0.46, "r²SCAN+rVV10": 0.56, "optB88-vdW": 0.45, "RPBE": 0.46, "range": "0.11 eV, 23% of their mean size (0.11 eV without RPBE)", "signs": "agree"}, "in_rev-vdW-DF2": {"bonded": "N to 2 Al and 2 Co", "bonded_on_the_clean_face": "N to 3 Al and 2 Co", "bonds_to_the_slab_Å": {"N1–Co(s)": [1.76, 1.77], "N1–Al(s)": [2.0, 2.0]}, "bader_charge_e": -1.66, "work_function_eV": {"the_layer_alone": 4.66, "with_it": 4.57}, "wavenumbers_cm-1": "356 451 761", "to_the_nearest_spectators_Å": ["N1–Al(l) 3.35", "N1–Cl(l) 4.24", "N1–Al(l) 4.47"], "structure_Å": "N1 0.00 0.00 0.42; Al(s) -1.58 1.12 -0.08; Al(s) 1.59 -1.12 -0.08; Co(s) 0.96 1.36 -0.15; Co(s) -0.98 -1.39 -0.08; Al(l) -1.75 -2.48 1.83; Cl(l) -0.07 -3.13 3.28; Al(l) 3.44 -2.46 1.88"}, "run_times": ["a search for a fragment's layers with the learned potential PET-MAD (84 atoms): 1,362 s on 16 vCPUs (AMD EPYC).", "anneals by molecular dynamics, and relaxations with a learned potential, and not DFT (76 atoms): 79 s on one shared H100.", "relaxations with a learned potential, and not DFT, 2 runs (76 to 77 atoms): 1 to 2 s each on one shared H100.", "rev-vdW-DF2 relaxation of a slab in our DFT code, 8 runs (76 to 77 atoms): 34 to 139 s each on 16 vCPUs (AMD EPYC, Intel Xeon).", "rev-vdW-DF2 single point on a slab in our DFT code, with a search for lower electronic states, 3 runs (76 to 77 atoms): 43 to 637 s each on 16 vCPUs (AMD EPYC, Intel Xeon).", "a search for a fragment's poses with the learned potential PET-MAD (65 atoms): 56 s on 16 vCPUs (AMD EPYC).", "a search for a fragment's poses among spectators with the learned potential PET-MAD (77 atoms): 339 s on 16 vCPUs (Intel Xeon).", "r²SCAN+rVV10 single point on a slab in our DFT code, with a search for lower electronic states, 2 runs (76 to 77 atoms): 124 to 317 s each on 16 vCPUs (AMD EPYC, Intel Xeon).", "optB88-vdW single point on a slab in our DFT code, with a search for lower electronic states, 2 runs (76 to 77 atoms): 53 to 55 s each on 16 vCPUs (AMD EPYC, Intel Xeon).", "RPBE single point on a slab in our DFT code, with a search for lower electronic states, 2 runs (76 to 77 atoms): 24 to 39 s each on 16 vCPUs (AMD EPYC).", "rev-vdW-DF2 force constants of an adsorbate by finite differences in our DFT code (77 atoms): 82 s on 16 vCPUs (Intel Xeon)."]}